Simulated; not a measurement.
{"material": "amorphous SiO₂/largely crystalline HfO₂ with an oxide layer of 50% Mg and 50% W", "family": "dipole layers between amorphous silica and largely crystalline hafnia", "design": {"dopant": "Mg", "codopant": "W", "share": 50}, "added_cations_1e14_per_cm2": {"Mg": 3.63, "W": 3.63}, "method": "Learned potentials made this structure. NEP89 quenched the two films, and PET-MAD relaxed them, and then, with every mass set to 25 u, melted the middle of the stack at 5000 K, held it at 3200 K for 4.5 ps, cooled it to 1400 K in 9 ps and then to 100 K, and relaxed it. r²SCAN at 500 eV (PAW, Γ point, dipole correction) then relaxed it for up to 12 steps, towards 0.12 eV/Å. Atoms tagged 0 stayed where the potentials put them, and those tagged 2 moved as one body. The undoped stacks' and crystalline oxides' values were calculated beforehand in the DFT code, with the same PAW files. A threshold shift is the vacuum step of a blank, which is the same stack with a layer of HfO₂, less this stack's.", "check_against_measurements": "This method missed its check: for six elements, differences between mean shifts were 0.32 V off, where 0.25 was allowed and predicting no change gives 0.44. That supports a large change's direction, and not its size. The other quantities are unchecked. No measured shift was compared for W.", "limits": "There is no silicon channel, gate metal or fixed charge, and the layer was put at the interface by hand. The potentials have no explicit long-range electrostatics. PET-MAD's energies favour large dipoles more than r²SCAN's do, so it probably exaggerates differences between layers. The slab's free faces can set its gap. The melt's height is fixed by an assumed volume for each oxide, which the added thickness mostly repeats.", "note": "This is one small glass. Its step scatters from glass to glass by 0.6 to 1.2 V, depending on the layer, so only the mean of many is a prediction. A state's shares are as the DFT code divides it among the atoms, and another division would give other shares.", "zero_of_the_shifts": "The blank only adds HfO₂ to HfO₂, which should shift nothing, yet its vacuum step lies 0.26 ± 0.05 V from that of the stack with no layer, for an unknown cause. So the zero of these shifts is unsure by about that much, and those from the blank were mostly more negative than the measured ones. This layer's mean shift is negative from the blank and positive from the stack with no layer, so the calculation doesn't show which way it moves a threshold.", "threshold_shift_of_all_cells_V": {"mean": -0.218, "standard_error": 0.084, "cells": 128, "mean_from_the_stack_with_no_layer": 0.047}, "r2SCAN": {"vacuum_step_hafnia_less_silica_eV": -1.483, "slab_gap_eV": 2.569, "highest_filled_state_shares": {"O": 0.94, "Si": 0.0, "Hf": 0.05, "Mg": 0.0, "W": 0.01}, "lowest_empty_state_shares": {"O": 0.36, "Si": 0.01, "Hf": 0.03, "Mg": 0.01, "W": 0.6}, "threshold_shift_V": 0.217, "largest_force_left_eV_per_angstrom": 0.077, "dopants": {"Mg": {"effective_coordination_number": 4.29, "oxygen_bond_angstrom": 2.029, "share_of_its_oxygens_on_Si": 0.44, "share_of_its_oxygens_on_Hf": 0.5}, "W": {"effective_coordination_number": 4.9, "oxygen_bond_angstrom": 1.874, "share_of_its_oxygens_on_Si": 0.2, "share_of_its_oxygens_on_Hf": 0.55}}, "Si_O_Si_bridges": 43, "oxygens_on_one_Si": 11, "O_O_bonds": 0}, "structure_from_the_learned_potentials": {"cell_angstrom": [10.5, 10.5, 29.0], "elements": "O O Si O O O O O O Si Si O Si Si Si O O O Si O O O Si O O O Si Si O O Si O O O Si O Si O O Si O O O O O Si O Si O Si Si O O Si Si Si O O O O O Si O O O O Si Si O O O O Hf O O Hf Hf O O Hf O O O Hf O O O O O O O O O Hf O O O Hf Hf O O Hf O Hf O O Hf O Hf O Hf O O O Hf O Hf Hf O O O O O Hf Hf O Hf Hf Hf Hf O O O O O O Hf O O O O Hf O O O Mg O O Mg O Mg O O O W O W O Mg O W O O W O O O O", "tags": "011110111000001011111011111000010110111000100010011000110110111011010101211221211111222112112222112221111222212121111222221121121111112211222222111111111111111111111111", "positions_angstrom": [[4.499, 5.243, 7.861], [1.888, 2.477, 9.631], [4.064, 4.976, 12.209], [4.597, 1.886, 14.981], [9.212, 0.909, 13.549], [5.368, 9.921, 7.691], [3.753, 3.83, 13.392], [9.153, 10.36, 16.246], [7.782, 4.791, 10.916], [0.792, 3.009, 8.512], [7.914, 2.068, 6.237], [8.447, 5.785, 8.37], [2.76, 0.124, 5.497], [0.438, 2.083, 5.727], [7.842, 6.033, 9.87], [2.792, 8.955, 5.083], [2.84, 6.026, 12.509], [9.726, 9.367, 11.527], [7.944, 4.009, 15.686], [6.224, 6.379, 9.63], [8.971, 7.084, 10.506], [0.823, 3.657, 5.342], [2.694, 8.345, 10.282], [4.645, 0.548, 11.208], [0.521, 7.179, 12.444], [6.439, 0.99, 9.616], [0.741, 2.652, 10.809], [3.788, 9.513, 7.884], [1.086, 4.467, 7.793], [6.609, 2.054, 5.232], [2.963, 7.455, 5.914], [4.161, 6.073, 15.74], [4.731, 3.863, 5.607], [5.849, 2.956, 11.184], [4.648, 5.87, 9.429], [4.02, 1.155, 5.078], [6.756, 4.071, 11.954], [4.678, 9.895, 16.034], [3.677, 7.131, 9.864], [8.201, 5.135, 6.914], [9.337, 1.757, 5.484], [6.716, 5.608, 6.344], [7.137, 0.925, 12.188], [8.079, 3.522, 6.941], [2.84, 0.066, 7.116], [6.01, 0.874, 8.107], [4.136, 4.793, 10.555], [5.057, 2.26, 5.765], [9.622, 5.495, 6.143], [7.685, 1.604, 13.665], [6.042, 1.357, 11.113], [3.342, 8.028, 7.391], [1.396, 0.926, 5.037], [5.08, 5.308, 6.332], [10.197, 0.102, 12.481], [5.188, 0.351, 14.818], [7.493, 1.018, 7.428], [0.69, 9.963, 13.581], [1.096, 8.024, 10.139], [1.676, 6.366, 5.931], [7.527, 3.214, 13.095], [3.64, 10.476, 12.288], [10.119, 3.128, 9.666], [4.261, 6.503, 5.534], [3.231, 9.585, 9.4], [4.462, 10.032, 13.596], [0.707, 5.04, 6.28], [10.269, 7.864, 11.138], [0.707, 1.94, 7.309], [0.255, 1.317, 11.548], [5.08, 1.998, 7.378], [2.886, 9.044, 11.824], [9.084, 4.739, 22.424], [5.454, 10.41, 20.303], [5.142, 7.619, 19.978], [3.833, 2.152, 23.53], [7.333, 2.153, 23.532], [7.449, 2.159, 19.282], [5.582, 6.101, 23.905], [0.58, 4.183, 16.228], [1.066, 3.542, 14.215], [3.266, 8.135, 17.567], [9.494, 4.341, 20.287], [6.994, 6.817, 19.863], [0.329, 8.876, 22.148], [9.086, 3.297, 23.954], [3.832, 8.875, 22.145], [2.154, 2.364, 19.676], [1.079, 6.164, 17.293], [3.837, 6.153, 21.946], [9.729, 8.423, 17.881], [6.815, 5.843, 18.169], [7.327, 8.874, 22.147], [9.077, 9.988, 22.432], [7.331, 6.155, 21.946], [9.078, 0.853, 23.904], [2.127, 5.038, 20.293], [0.196, 5.878, 19.547], [5.58, 9.991, 22.434], [7.337, 3.625, 22.138], [2.082, 3.294, 23.948], [0.406, 9.326, 19.471], [5.816, 4.995, 20.333], [8.733, 1.728, 17.295], [7.902, 3.597, 17.312], [0.333, 6.156, 21.945], [5.585, 4.741, 22.423], [5.581, 0.856, 23.911], [0.33, 7.398, 23.534], [9.121, 9.902, 20.355], [3.831, 7.399, 23.534], [6.75, 0.508, 14.566], [9.077, 8.543, 23.959], [4.968, 3.827, 17.346], [2.72, 2.345, 14.296], [9.088, 6.919, 19.844], [6.338, 3.825, 18.766], [0.331, 2.152, 23.528], [2.08, 6.099, 23.901], [3.835, 3.623, 22.136], [2.081, 0.852, 23.901], [0.329, 0.904, 21.945], [9.797, 5.145, 13.022], [7.322, 0.25, 19.778], [7.327, 7.399, 23.536], [9.969, 1.279, 18.868], [0.224, 2.708, 19.954], [2.08, 9.986, 22.429], [3.394, 6.814, 19.941], [3.139, 3.764, 18.353], [0.626, 3.99, 18.36], [4.609, 2.736, 19.473], [1.302, 9.835, 17.682], [8.021, 2.415, 15.233], [3.839, 0.904, 21.947], [2.081, 8.542, 23.957], [3.711, 1.002, 19.914], [7.314, 0.258, 17.687], [7.328, 0.905, 21.948], [0.333, 3.624, 22.134], [5.578, 8.546, 23.963], [2.085, 4.738, 22.423], [9.081, 6.101, 23.903], [5.584, 3.299, 23.949], [2.33, 8.318, 15.397], [0.093, 0.563, 15.166], [1.494, 5.891, 14.874], [6.618, 4.811, 15.301], [1.782, 8.317, 13.46], [7.383, 7.949, 16.115], [4.814, 4.02, 15.393], [3.581, 0.541, 17.964], [2.656, 1.179, 12.722], [9.308, 4.846, 15.61], [2.637, 6.759, 16.445], [10.435, 2.261, 16.298], [8.195, 9.052, 17.219], [1.46, 7.601, 19.754], [6.193, 6.377, 16.387], [2.614, 3.521, 16.361], [2.862, 9.942, 16.747], [7.281, 8.702, 18.84], [1.24, 3.911, 11.727], [0.982, 5.183, 13.112], [2.078, 10.172, 20.3], [3.411, 5.789, 18.206], [2.181, 0.613, 15.504], [5.684, 5.197, 12.522]]}, "structure_after_r2SCAN": {"cell_angstrom": [10.5, 10.5, 29.0], "elements": "O O Si O O O O O O Si Si O Si Si Si O O O Si O O O Si O O O Si Si O O Si O O O Si O Si O O Si O O O O O Si O Si O Si Si O O Si Si Si O O O O O Si O O O O Si Si O O O O Hf O O Hf Hf O O Hf O O O Hf O O O O O O O O O Hf O O O Hf Hf O O Hf O Hf O O Hf O Hf O Hf O O O Hf O Hf Hf O O O O O Hf Hf O Hf Hf Hf Hf O O O O O O Hf O O O O Hf O O O Mg O O Mg O Mg O O O W O W O Mg O W O O W O O O O", "tags": "011110111000001011111011111000010110111000100010011000110110111011010101211221211111222112112222112221111222212121111222221121121111112211222222111111111111111111111111", "positions_angstrom": [[4.499, 5.243, 7.861], [1.878, 2.452, 9.626], [4.072, 4.848, 12.222], [4.596, 1.701, 14.936], [9.2, 0.761, 13.492], [5.368, 9.921, 7.691], [3.756, 3.66, 13.363], [9.154, 10.128, 16.197], [7.763, 4.677, 10.9], [0.792, 3.009, 8.512], [7.914, 2.068, 6.237], [8.447, 5.785, 8.37], [2.76, 0.124, 5.497], [0.438, 2.083, 5.727], [7.833, 5.946, 9.88], [2.792, 8.955, 5.083], [2.85, 5.888, 12.559], [9.739, 9.248, 11.481], [7.938, 3.802, 15.678], [6.223, 6.31, 9.659], [8.964, 6.966, 10.539], [0.823, 3.657, 5.342], [2.678, 8.271, 10.242], [4.598, 0.474, 11.172], [0.549, 7.04, 12.401], [6.438, 0.95, 9.615], [0.704, 2.561, 10.781], [3.788, 9.513, 7.884], [1.086, 4.467, 7.793], [6.609, 2.054, 5.232], [2.963, 7.455, 5.914], [4.139, 5.842, 15.713], [4.731, 3.863, 5.607], [5.806, 2.865, 11.212], [4.651, 5.813, 9.441], [4.02, 1.155, 5.078], [6.756, 3.957, 11.961], [4.674, 9.694, 15.972], [3.685, 7.076, 9.856], [8.201, 5.135, 6.914], [9.337, 1.757, 5.484], [6.716, 5.608, 6.344], [7.078, 0.798, 12.175], [8.079, 3.522, 6.941], [2.84, 0.066, 7.116], [6.01, 0.874, 8.107], [4.133, 4.732, 10.56], [5.057, 2.26, 5.765], [9.622, 5.495, 6.143], [7.673, 1.445, 13.636], [5.999, 1.271, 11.107], [3.342, 8.028, 7.391], [1.396, 0.926, 5.037], [5.08, 5.308, 6.332], [10.202, -0.021, 12.435], [5.191, 0.169, 14.772], [7.493, 1.018, 7.428], [0.69, 9.819, 13.531], [1.088, 7.914, 10.094], [1.676, 6.366, 5.931], [7.541, 3.074, 13.073], [3.617, 10.362, 12.253], [10.095, 3.067, 9.644], [4.261, 6.503, 5.534], [3.2, 9.538, 9.389], [4.462, 9.883, 13.532], [0.707, 5.04, 6.28], [10.279, 7.744, 11.114], [0.707, 1.94, 7.309], [0.243, 1.206, 11.498], [5.08, 1.998, 7.378], [2.863, 8.937, 11.788], [9.103, 4.484, 22.397], [5.472, 10.162, 20.278], [5.164, 7.366, 19.971], [3.851, 1.897, 23.503], [7.351, 1.898, 23.505], [7.455, 1.886, 19.238], [5.6, 5.846, 23.878], [0.572, 3.969, 16.212], [1.053, 3.379, 14.187], [3.296, 7.92, 17.552], [9.513, 4.082, 20.271], [7.004, 6.559, 19.825], [0.347, 8.62, 22.121], [9.104, 3.042, 23.927], [3.851, 8.62, 22.118], [2.17, 2.11, 19.641], [1.099, 5.938, 17.289], [3.855, 5.898, 21.919], [9.762, 8.18, 17.842], [6.806, 5.588, 18.139], [7.345, 8.618, 22.12], [9.096, 9.732, 22.404], [7.349, 5.9, 21.919], [9.096, 0.598, 23.877], [2.156, 4.783, 20.266], [0.215, 5.626, 19.523], [5.599, 9.736, 22.407], [7.355, 3.369, 22.111], [2.1, 3.039, 23.921], [0.43, 9.079, 19.439], [5.84, 4.738, 20.308], [8.728, 1.487, 17.262], [7.887, 3.351, 17.289], [0.351, 5.9, 21.918], [5.604, 4.486, 22.396], [5.6, 0.601, 23.884], [0.348, 7.143, 23.507], [9.147, 9.652, 20.328], [3.849, 7.144, 23.507], [6.756, 0.321, 14.538], [9.095, 8.288, 23.932], [4.962, 3.562, 17.327], [2.707, 2.193, 14.292], [9.106, 6.66, 19.812], [6.338, 3.551, 18.746], [0.349, 1.896, 23.501], [2.099, 5.844, 23.874], [3.853, 3.368, 22.109], [2.099, 0.597, 23.874], [0.347, 0.649, 21.918], [9.77, 5.072, 13.089], [7.338, -0.027, 19.74], [7.346, 7.144, 23.508], [9.98, 1.043, 18.83], [0.244, 2.45, 19.929], [2.099, 9.731, 22.402], [3.416, 6.56, 19.912], [3.143, 3.507, 18.325], [0.632, 3.745, 18.342], [4.619, 2.489, 19.464], [1.33, 9.622, 17.667], [8.018, 2.218, 15.202], [3.857, 0.649, 21.92], [2.099, 8.287, 23.93], [3.736, 0.749, 19.882], [7.339, -0.009, 17.655], [7.346, 0.65, 21.921], [0.351, 3.369, 22.107], [5.596, 8.29, 23.936], [2.103, 4.483, 22.396], [9.1, 5.846, 23.876], [5.602, 3.044, 23.922], [2.32, 8.117, 15.386], [0.083, 0.364, 15.125], [1.476, 5.7, 14.881], [6.612, 4.599, 15.298], [1.808, 8.182, 13.435], [7.422, 7.687, 16.066], [4.824, 3.8, 15.378], [3.61, 0.328, 17.923], [2.622, 1.038, 12.717], [9.302, 4.639, 15.633], [2.643, 6.555, 16.444], [10.433, 2.042, 16.264], [8.227, 8.797, 17.17], [1.476, 7.349, 19.726], [6.187, 6.162, 16.37], [2.607, 3.289, 16.333], [2.874, 9.732, 16.703], [7.306, 8.44, 18.79], [1.173, 3.817, 11.718], [0.96, 5.062, 13.115], [2.096, 9.927, 20.278], [3.426, 5.548, 18.17], [2.18, 0.417, 15.487], [5.686, 5.076, 12.546]]}, "run_times": ["melt and quench of 2 cells with the learned potential PET-MAD, 64 runs (168 atoms): 2,163 to 6,279 s each on 4 vCPUs (AMD EPYC, Intel Xeon).", "r²SCAN relaxation, 128 runs (168 atoms): 108 to 1,215 s each on 16 vCPUs (AMD EPYC, Intel Xeon).", "HSE06 single point, 4 runs (168 atoms): 489 to 774 s each on 16 vCPUs (AMD EPYC)."]}